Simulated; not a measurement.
{"material": "monolayer PdSe₂ on In(001)", "family": "contacts to monolayer semiconductors", "design": {"channel": "PdSe2", "contact": "In", "face": "(001)"}, "system": "monolayer PdSe₂ on In(001)", "channel": "PdSe₂", "contact": "In", "contact_structure": "body-centred tetragonal", "contact_face": "(001)", "method": "One unstrained sheet on a slab of the contact, relaxed in r²SCAN+rVV10 by our DFT code, with 0.1 eV of Gaussian smearing, from a structure that the learned potential PET-MAD had chosen and relaxed. The free sheet's HSE06 band edges, with spin–orbit shifts from r²SCAN in VASP, are placed by the electrostatic potential at the sheet's innermost atoms. The values are the cells' weighted mean.", "check_against_measurements": {"summary": "Against published spectra of 18 monolayers on clean conductors (such as those of Bruix et al.), hole barriers were 0.20 eV off (root mean square, and 0.64 at worst), and the change from one channel to another 0.13 eV off, while three monolayer transistors' electron barriers (Xing et al. and Liu et al.) were 0.16 to 0.63 eV under the calculated ones. The change from one contact to another is much less sure: in those spectra it was 0.23 eV off, no better than predicting no change (0.20), and in devices, mostly of thicker flakes that were calculated as one sheet, it was 0.34 eV off against 0.42, a gain that rests on one laboratory's series, with only 5 of 14 large calculated changes measured at half their size or more. One more measured contact gave no result, as its relaxation didn't settle. A later comparison, with one spectrum each of MoSSe, WSSe, PtTe₂, phosphorene, arsenene and PbI₂ (such as that of Sakano et al.), was worse: their hole barriers were 0.38 eV off (0.73 for phosphorene), and a change of channel 0.41 eV, against 0.73 for predicting none. Beyond those, only the dichalcogenides of Mo and W, PtSe₂, InSe and GaSe were compared. The other properties, the metallic compounds and most of the other contacts weren't.", "properties": {"electron barrier": {"bar": "missed, with an error of 0.23 eV in a change of contact in spectra, against 0.20 for predicting no change, though it met the bar in devices and, over all the spectra, for a change of channel", "least_change_taken_as_resolved": "0.45 eV"}, "hole barrier": {"bar": "missed, with an error of 0.23 eV in a change of contact in spectra, against 0.20 for predicting no change, though it met the bar in devices and, over all the spectra, for a change of channel", "least_change_taken_as_resolved": "0.45 eV"}}, "failed": {"a barrier's change between two contacts, against spectra": "an error in a change of 0.23 eV, against a bar of 0.40 and 0.20 for predicting no change, though it beat that against devices"}}, "limits": "This is an ideal, clean and static contact to an undoped sheet, unlike a metal that is evaporated straight onto one. The free sheet's edges are moved rigidly, which leaves out the contact's screening of the gap and the mixing of their states. Barriers read from transistors can be far lower. Only pure Fe, Co and Ni have spin, and no charge density wave is looked for, though a contact's free top layer can relax into one. The sheet can shift one thin slab's work function by up to about 0.3 eV.", "caution": "Some of these results are doubtful; see the notes after them.", "definitions": "The electron barrier is the sheet's conduction edge less the Fermi level, and the hole barrier the Fermi level less its valence edge. The spacing is between the two facing planes of atoms. The work of separation parts the two without letting either relax.", "free_sheet": {"structure": "pentagonal", "lattice_A": [5.642, 5.847], "ionisation_energy_eV": 5.971, "electron_affinity_eV": 3.726}, "values": {"electron_barrier_eV": 0.635, "hole_barrier_eV": 1.61, "work_function_of_slab_underside_eV": 4.045, "vacuum_level_change_on_adding_sheet_eV": 0.519, "rigid_work_of_separation_J_per_m2": 0.696, "spacing_between_outer_planes_A": 2.586}, "cells": [{"contact_thickness": "4 planes", "contact_strains": [0.0181, -0.0176], "area_A2": 164.92, "weight": 0.5, "values": {"electron_barrier_eV": 0.606, "hole_barrier_eV": 1.639, "work_function_of_slab_underside_eV": 4.05, "vacuum_level_change_on_adding_sheet_eV": 0.432, "rigid_work_of_separation_J_per_m2": 0.568, "spacing_between_outer_planes_A": 2.669}, "largest_force_eV_per_A": 0.032, "structure_from_learned_potential": {"cell_A": [[-11.283, 5.847, 0.0], [-5.642, -11.693, 0.0], [0.0, 0.0, 26.005]], "symbols": ["Se", "Se", "Pd", "Pd", "Se", "Se", "Se", "Se", "Pd", "Pd", "Se", "Se", "Se", "Se", "Pd", "Pd", "Se", "Se", "Se", "Se", "Pd", "Pd", "Se", "Se", "Se", "Se", "Pd", "Pd", "Se", "Se", "In", "In", "In", "In", "In", "In", "In", "In", "In", "In", "In", "In", "In", "In", "In", "In", "In", "In", "In", "In", "In", "In", "In", "In", "In", "In", "In", "In", "In", "In", "In", "In", "In", "In", "In", "In", "In", "In", "In", "In", "In", "In", "In", "In", "In", "In", "In", "In", "In", "In", "In", "In", "In", "In", "In", "In", "In", "In", "In", "In", "In", "In", "In", "In"], "positions_A": [[-20.043, -6.018, 18.966], [-18.384, -3.073, 19.005], [-17.858, -5.294, 18.123], [-15.006, -2.374, 17.833], [-17.301, -1.696, 17.347], [-15.732, -4.605, 17.131], [-20.025, -0.123, 18.94], [-18.365, 2.815, 18.845], [-17.827, 0.567, 18.086], [-14.95, 3.461, 18.072], [-17.119, 4.111, 17.203], [-15.622, 1.247, 17.252], [-14.358, -5.994, 18.539], [-12.817, -3.127, 18.636], [-12.156, -5.293, 17.747], [-9.258, -2.375, 17.924], [-11.502, -1.694, 17.239], [-9.844, -4.653, 17.254], [-14.402, -0.196, 18.756], [-12.767, 2.722, 18.898], [-12.207, 0.526, 17.975], [-9.338, 3.486, 17.773], [-11.654, 4.153, 17.322], [-10.005, 1.212, 17.204], [-8.652, -0.143, 18.677], [-7.128, 2.78, 18.559], [-6.476, 0.551, 17.804], [-3.636, 3.477, 18.128], [-5.758, 4.153, 17.149], [-4.168, 1.229, 17.319], [-12.864, -4.74, 14.768], [-11.371, -1.749, 14.274], [-9.924, 1.242, 14.268], [-8.734, 4.1, 14.848], [-9.625, -5.752, 14.384], [-8.364, -2.364, 14.909], [-6.862, 0.41, 14.817], [-5.644, 3.172, 14.336], [-6.828, -7.447, 14.477], [-5.918, -4.359, 14.444], [-4.263, -1.502, 14.375], [-2.867, 1.512, 14.558], [-3.52, -7.885, 14.787], [-2.055, -5.203, 15.154], [-1.277, -2.403, 14.581], [0.129, 0.36, 14.356], [-13.399, -2.192, 11.943], [-11.988, 0.731, 11.943], [-10.578, 3.654, 11.943], [-14.809, -5.116, 11.943], [-10.578, -3.654, 11.943], [-9.168, -0.731, 11.943], [-7.757, 2.192, 11.943], [-11.988, -6.577, 11.943], [-7.757, -5.116, 11.943], [-6.347, -2.192, 11.943], [-4.936, 0.731, 11.943], [-9.168, -8.039, 11.943], [-4.936, -6.577, 11.943], [-3.526, -3.654, 11.943], [-2.116, -0.731, 11.943], [-6.347, -9.501, 11.943], [-2.821, -5.847, 9.486], [-1.41, -2.923, 9.486], [0.0, 0.0, 9.486], [-4.231, -8.77, 9.486], [-11.283, -1.462, 9.486], [-9.873, 1.462, 9.486], [-8.462, 4.385, 9.486], [-12.694, -4.385, 9.486], [-8.462, -2.923, 9.486], [-7.052, 0.0, 9.486], [-5.642, 2.923, 9.486], [-9.873, -5.847, 9.486], [-5.642, -4.385, 9.486], [-4.231, -1.462, 9.486], [-2.821, 1.462, 9.486], [-7.052, -7.308, 9.486], [-3.526, -3.654, 7.0], [-2.116, -0.731, 7.0], [-6.347, -9.501, 7.0], [-4.936, -6.577, 7.0], [-11.988, 0.731, 7.0], [-10.578, 3.654, 7.0], [-14.809, -5.116, 7.0], [-13.399, -2.192, 7.0], [-9.168, -0.731, 7.0], [-7.757, 2.192, 7.0], [-11.988, -6.577, 7.0], [-10.578, -3.654, 7.0], [-6.347, -2.192, 7.0], [-4.936, 0.731, 7.0], [-9.168, -8.039, 7.0], [-7.757, -5.116, 7.0]]}, "structure_after_dft": {"cell_A": [[-11.283, 5.847, 0.0], [-5.642, -11.693, 0.0], [0.0, 0.0, 26.005]], "symbols": ["Se", "Se", "Pd", "Pd", "Se", "Se", "Se", "Se", "Pd", "Pd", "Se", "Se", "Se", "Se", "Pd", "Pd", "Se", "Se", "Se", "Se", "Pd", "Pd", "Se", "Se", "Se", "Se", "Pd", "Pd", "Se", "Se", "In", "In", "In", "In", "In", "In", "In", "In", "In", "In", "In", "In", "In", "In", "In", "In", "In", "In", "In", "In", "In", "In", "In", "In", "In", "In", "In", "In", "In", "In", "In", "In", "In", "In", "In", "In", "In", "In", "In", "In", "In", "In", "In", "In", "In", "In", "In", "In", "In", "In", "In", "In", "In", "In", "In", "In", "In", "In", "In", "In", "In", "In", "In", "In"], "positions_A": [[-20.058, -6.042, 18.86], [-18.432, -3.107, 18.993], [-17.86, -5.292, 18.081], [-15.001, -2.369, 17.838], [-17.307, -1.696, 17.374], [-15.674, -4.62, 17.22], [-20.025, -0.142, 18.945], [-18.401, 2.802, 18.853], [-17.844, 0.562, 18.08], [-14.985, 3.471, 17.929], [-17.192, 4.114, 17.126], [-15.656, 1.237, 17.203], [-14.316, -6.04, 18.657], [-12.828, -3.123, 18.691], [-12.16, -5.273, 17.769], [-9.273, -2.368, 17.907], [-11.527, -1.695, 17.229], [-9.846, -4.636, 17.262], [-14.375, -0.198, 18.734], [-12.831, 2.712, 18.809], [-12.211, 0.553, 17.872], [-9.328, 3.494, 17.762], [-11.636, 4.17, 17.297], [-9.974, 1.227, 17.164], [-8.654, -0.161, 18.693], [-7.148, 2.744, 18.602], [-6.509, 0.554, 17.745], [-3.658, 3.479, 18.095], [-5.804, 4.167, 17.17], [-4.208, 1.255, 17.255], [-12.746, -4.719, 14.741], [-11.333, -1.71, 14.304], [-9.914, 1.273, 14.288], [-8.744, 4.183, 14.816], [-9.657, -5.732, 14.432], [-8.346, -2.537, 14.757], [-6.873, 0.34, 14.702], [-5.65, 3.179, 14.378], [-6.928, -7.41, 14.493], [-5.755, -4.413, 14.392], [-4.168, -1.516, 14.464], [-2.863, 1.501, 14.505], [-3.672, -8.117, 14.744], [-2.222, -5.299, 14.941], [-1.163, -2.456, 14.564], [0.16, 0.484, 14.452], [-13.399, -2.192, 11.976], [-11.988, 0.731, 11.976], [-10.578, 3.654, 11.976], [-14.809, -5.116, 11.976], [-10.578, -3.654, 11.976], [-9.168, -0.731, 11.976], [-7.757, 2.192, 11.976], [-11.988, -6.577, 11.976], [-7.757, -5.116, 11.976], [-6.347, -2.192, 11.976], [-4.936, 0.731, 11.976], [-9.168, -8.039, 11.976], [-4.936, -6.577, 11.976], [-3.526, -3.654, 11.976], [-2.116, -0.731, 11.976], [-6.347, -9.501, 11.976], [-2.821, -5.847, 9.497], [-1.41, -2.923, 9.497], [0.0, 0.0, 9.497], [-4.231, -8.77, 9.497], [-11.283, -1.462, 9.497], [-9.873, 1.462, 9.497], [-8.462, 4.385, 9.497], [-12.694, -4.385, 9.497], [-8.462, -2.923, 9.497], [-7.052, 0.0, 9.497], [-5.642, 2.923, 9.497], [-9.873, -5.847, 9.497], [-5.642, -4.385, 9.497], [-4.231, -1.462, 9.497], [-2.821, 1.462, 9.497], [-7.052, -7.308, 9.497], [-3.526, -3.654, 7.021], [-2.116, -0.731, 7.021], [-6.347, -9.501, 7.021], [-4.936, -6.577, 7.021], [-11.988, 0.731, 7.021], [-10.578, 3.654, 7.021], [-14.809, -5.116, 7.021], [-13.399, -2.192, 7.021], [-9.168, -0.731, 7.021], [-7.757, 2.192, 7.021], [-11.988, -6.577, 7.021], [-10.578, -3.654, 7.021], [-6.347, -2.192, 7.021], [-4.936, 0.731, 7.021], [-9.168, -8.039, 7.021], [-7.757, -5.116, 7.021]]}}, {"contact_thickness": "5 planes", "contact_strains": [0.0181, -0.0176], "area_A2": 164.92, "weight": 0.5, "values": {"electron_barrier_eV": 0.664, "hole_barrier_eV": 1.581, "work_function_of_slab_underside_eV": 4.041, "vacuum_level_change_on_adding_sheet_eV": 0.605, "rigid_work_of_separation_J_per_m2": 0.823, "spacing_between_outer_planes_A": 2.502}, "largest_force_eV_per_A": 0.068, "structure_from_learned_potential": {"cell_A": [[-11.283, 5.847, 0.0], [-5.642, -11.693, 0.0], [0.0, 0.0, 28.509]], "symbols": ["Se", "Se", "Pd", "Pd", "Se", "Se", "Se", "Se", "Pd", "Pd", "Se", "Se", "Se", "Se", "Pd", "Pd", "Se", "Se", "Se", "Se", "Pd", "Pd", "Se", "Se", "Se", "Se", "Pd", "Pd", "Se", "Se", "In", "In", "In", "In", "In", "In", "In", "In", "In", "In", "In", "In", "In", "In", "In", "In", "In", "In", "In", "In", "In", "In", "In", "In", "In", "In", "In", "In", "In", "In", "In", "In", "In", "In", "In", "In", "In", "In", "In", "In", "In", "In", "In", "In", "In", "In", "In", "In", "In", "In", "In", "In", "In", "In", "In", "In", "In", "In", "In", "In", "In", "In", "In", "In", "In", "In", "In", "In", "In", "In", "In", "In", "In", "In", "In", "In", "In", "In", "In", "In"], "positions_A": [[-20.085, -6.047, 21.471], [-18.423, -3.105, 21.509], [-17.898, -5.327, 20.627], [-15.046, -2.403, 20.344], [-17.341, -1.727, 19.851], [-15.77, -4.635, 19.642], [-20.065, -0.152, 21.45], [-18.408, 2.786, 21.349], [-17.868, 0.535, 20.596], [-14.992, 3.432, 20.573], [-17.163, 4.077, 19.704], [-15.662, 1.216, 19.762], [-14.399, -6.026, 21.046], [-12.854, -3.154, 21.148], [-12.196, -5.322, 20.258], [-9.302, -2.408, 20.422], [-11.545, -1.727, 19.737], [-9.884, -4.688, 19.761], [-14.439, -0.225, 21.268], [-12.805, 2.696, 21.392], [-12.246, 0.496, 20.475], [-9.381, 3.457, 20.268], [-11.698, 4.124, 19.81], [-10.049, 1.183, 19.694], [-8.696, -0.173, 21.166], [-7.174, 2.747, 21.057], [-6.519, 0.52, 20.298], [-3.677, 3.447, 20.639], [-5.799, 4.124, 19.66], [-4.208, 1.2, 19.826], [-12.859, -4.731, 17.262], [-11.357, -1.714, 16.765], [-9.923, 1.261, 16.769], [-8.729, 4.112, 17.352], [-9.661, -5.766, 16.878], [-8.363, -2.457, 17.379], [-6.894, 0.368, 17.3], [-5.65, 3.135, 16.838], [-6.859, -7.424, 16.965], [-5.827, -4.368, 16.9], [-4.247, -1.472, 16.885], [-2.856, 1.514, 17.068], [-3.541, -7.95, 17.308], [-2.121, -5.246, 17.664], [-1.294, -2.473, 17.056], [0.101, 0.311, 16.845], [-13.399, -2.192, 14.461], [-11.988, 0.731, 14.461], [-10.578, 3.654, 14.461], [-14.809, -5.116, 14.461], [-10.578, -3.654, 14.461], [-9.168, -0.731, 14.461], [-7.757, 2.192, 14.461], [-11.988, -6.577, 14.461], [-7.757, -5.116, 14.461], [-6.347, -2.192, 14.461], [-4.936, 0.731, 14.461], [-9.168, -8.039, 14.461], [-4.936, -6.577, 14.461], [-3.526, -3.654, 14.461], [-2.116, -0.731, 14.461], [-6.347, -9.501, 14.461], [-2.821, -5.847, 11.967], [-1.41, -2.923, 11.967], [0.0, 0.0, 11.967], [-4.231, -8.77, 11.967], [-11.283, -1.462, 11.967], [-9.873, 1.462, 11.967], [-8.462, 4.385, 11.967], [-12.694, -4.385, 11.967], [-8.462, -2.923, 11.967], [-7.052, 0.0, 11.967], [-5.642, 2.923, 11.967], [-9.873, -5.847, 11.967], [-5.642, -4.385, 11.967], [-4.231, -1.462, 11.967], [-2.821, 1.462, 11.967], [-7.052, -7.308, 11.967], [-3.526, -3.654, 9.487], [-2.116, -0.731, 9.487], [-6.347, -9.501, 9.487], [-4.936, -6.577, 9.487], [-11.988, 0.731, 9.487], [-10.578, 3.654, 9.487], [-14.809, -5.116, 9.487], [-13.399, -2.192, 9.487], [-9.168, -0.731, 9.487], [-7.757, 2.192, 9.487], [-11.988, -6.577, 9.487], [-10.578, -3.654, 9.487], [-6.347, -2.192, 9.487], [-4.936, 0.731, 9.487], [-9.168, -8.039, 9.487], [-7.757, -5.116, 9.487], [-4.231, -1.462, 7.0], [-2.821, 1.462, 7.0], [-7.052, -7.308, 7.0], [-5.642, -4.385, 7.0], [-12.694, 2.923, 7.0], [-11.283, 5.847, 7.0], [-15.514, -2.923, 7.0], [-14.104, 0.0, 7.0], [-9.873, 1.462, 7.0], [-8.462, 4.385, 7.0], [-12.694, -4.385, 7.0], [-11.283, -1.462, 7.0], [-7.052, 0.0, 7.0], [-5.642, 2.923, 7.0], [-9.873, -5.847, 7.0], [-8.462, -2.923, 7.0]]}, "structure_after_dft": {"cell_A": [[-11.283, 5.847, 0.0], [-5.642, -11.693, 0.0], [0.0, 0.0, 28.509]], "symbols": ["Se", "Se", "Pd", "Pd", "Se", "Se", "Se", "Se", "Pd", "Pd", "Se", "Se", "Se", "Se", "Pd", "Pd", "Se", "Se", "Se", "Se", "Pd", "Pd", "Se", "Se", "Se", "Se", "Pd", "Pd", "Se", "Se", "In", "In", "In", "In", "In", "In", "In", "In", "In", "In", "In", "In", "In", "In", "In", "In", "In", "In", "In", "In", "In", "In", "In", "In", "In", "In", "In", "In", "In", "In", "In", "In", "In", "In", "In", "In", "In", "In", "In", "In", "In", "In", "In", "In", "In", "In", "In", "In", "In", "In", "In", "In", "In", "In", "In", "In", "In", "In", "In", "In", "In", "In", "In", "In", "In", "In", "In", "In", "In", "In", "In", "In", "In", "In", "In", "In", "In", "In", "In", "In"], "positions_A": [[-19.837, -6.352, 20.924], [-18.21, -3.418, 21.268], [-17.657, -5.537, 20.185], [-14.752, -2.586, 20.467], [-17.028, -1.895, 19.821], [-15.388, -4.784, 19.611], [-19.758, -0.425, 21.535], [-18.106, 2.585, 21.322], [-17.667, 0.337, 20.494], [-14.883, 3.27, 19.812], [-17.19, 3.99, 19.494], [-15.868, 1.139, 18.999], [-14.237, -6.272, 21.129], [-12.624, -3.348, 21.383], [-11.995, -5.5, 20.453], [-9.052, -2.614, 20.548], [-11.299, -2.021, 19.859], [-9.666, -4.889, 19.96], [-14.101, -0.399, 21.363], [-12.767, 2.49, 20.838], [-11.997, 0.274, 20.282], [-9.172, 3.266, 20.134], [-11.393, 3.94, 19.332], [-9.765, 0.957, 19.532], [-8.514, -0.351, 21.244], [-7.042, 2.561, 21.143], [-6.39, 0.383, 20.281], [-3.469, 3.256, 20.575], [-5.657, 3.976, 19.765], [-4.146, 1.116, 19.649], [-12.651, -4.815, 17.476], [-11.381, -1.646, 16.785], [-9.853, 1.346, 16.699], [-8.665, 4.196, 17.263], [-9.648, -5.713, 16.954], [-8.45, -2.553, 17.432], [-6.811, 0.22, 17.113], [-5.655, 3.145, 16.884], [-7.002, -7.424, 17.026], [-5.956, -4.284, 16.716], [-3.956, -1.499, 16.954], [-2.862, 1.504, 16.969], [-4.035, -8.773, 16.836], [-2.618, -6.499, 18.35], [-1.612, -3.625, 17.249], [-0.029, 0.114, 16.9], [-13.399, -2.192, 14.472], [-11.988, 0.731, 14.472], [-10.578, 3.654, 14.472], [-14.809, -5.116, 14.472], [-10.578, -3.654, 14.472], [-9.168, -0.731, 14.472], [-7.757, 2.192, 14.472], [-11.988, -6.577, 14.472], [-7.757, -5.116, 14.472], [-6.347, -2.192, 14.472], [-4.936, 0.731, 14.472], [-9.168, -8.039, 14.472], [-4.936, -6.577, 14.472], [-3.526, -3.654, 14.472], [-2.116, -0.731, 14.472], [-6.347, -9.501, 14.472], [-2.821, -5.847, 12.004], [-1.41, -2.923, 12.004], [0.0, 0.0, 12.004], [-4.231, -8.77, 12.004], [-11.283, -1.462, 12.004], [-9.873, 1.462, 12.004], [-8.462, 4.385, 12.004], [-12.694, -4.385, 12.004], [-8.462, -2.923, 12.004], [-7.052, 0.0, 12.004], [-5.642, 2.923, 12.004], [-9.873, -5.847, 12.004], [-5.642, -4.385, 12.004], [-4.231, -1.462, 12.004], [-2.821, 1.462, 12.004], [-7.052, -7.308, 12.004], [-3.526, -3.654, 9.548], [-2.116, -0.731, 9.548], [-6.347, -9.501, 9.548], [-4.936, -6.577, 9.548], [-11.988, 0.731, 9.548], [-10.578, 3.654, 9.548], [-14.809, -5.116, 9.548], [-13.399, -2.192, 9.548], [-9.168, -0.731, 9.548], [-7.757, 2.192, 9.548], [-11.988, -6.577, 9.548], [-10.578, -3.654, 9.548], [-6.347, -2.192, 9.548], [-4.936, 0.731, 9.548], [-9.168, -8.039, 9.548], [-7.757, -5.116, 9.548], [-4.231, -1.462, 7.098], [-2.821, 1.462, 7.098], [-7.052, -7.308, 7.098], [-5.642, -4.385, 7.098], [-12.694, 2.923, 7.098], [-11.283, 5.847, 7.098], [-15.514, -2.923, 7.098], [-14.104, 0.0, 7.098], [-9.873, 1.462, 7.098], [-8.462, 4.385, 7.098], [-12.694, -4.385, 7.098], [-11.283, -1.462, 7.098], [-7.052, 0.0, 7.098], [-5.642, 2.923, 7.098], [-9.873, -5.847, 7.098], [-8.462, -2.923, 7.098]]}}], "notes_on_the_results": {"notes": ["in the first cell, the contact's top atoms have rearranged, by up to 0.75 Å over the learned potential's relaxation and DFT's, while the slab's underside was held flat, so the barriers and the step in the vacuum level include any change that this makes in the contact", "in the second cell, the contact's top atoms have rearranged, by up to 1.39 Å over the learned potential's relaxation and DFT's, while the slab's underside was held flat, so the barriers and the step in the vacuum level include any change that this makes in the contact", "in the second cell, the atoms of the sheet's lowest plane lie from 1.90 to 2.86 Å over the contact's top plane, and the barriers are means over places that differ by up to 0.26 eV", "a bond in the sheet has changed by over 10%, so the barriers only say where the free sheet's edges would lie"]}, "run_times": ["starting structure from the learned potential PET-MAD, 2 runs (94 to 110 atoms): 55 to 59 s each on 16 vCPUs (Intel Xeon).", "r²SCAN+rVV10 relaxation in our DFT code (94 atoms): 1,024 s on 16 vCPUs (AMD EPYC).", "r²SCAN+rVV10 single point in our DFT code, 2 runs (94 to 110 atoms): 117 to 207 s each on 60 vCPUs (AMD EPYC).", "r²SCAN+rVV10 single points on the whole and its two parts in our DFT code (94 atoms): 507 s on 16 vCPUs (AMD EPYC).", "r²SCAN+rVV10 relaxation in our DFT code (110 atoms): 2,820 s on 60 vCPUs (AMD EPYC).", "r²SCAN+rVV10 single points on the whole and its two parts in our DFT code (110 atoms): 338 s on 60 vCPUs (AMD EPYC)."]}